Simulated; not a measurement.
{"formula": "La2RhZn16", "space_group": "R3m", "property": "Bader charges", "method": {"name": "r²SCAN, with Bader's analysis of the density", "program": "our DFT code", "known_error": "In our tests on over 100 crystals, our DFT code's and VASP's mean charges of an element differed by 0.01 e in the median, and by about 0.3 e at most, in perchlorates, where our DFT code's match a calculation with all the electrons."}, "notes": ["Sites are numbered by element in the order of the structure's list, and are given only where an element's atoms differ by 0.05 e or more.", "A Bader charge is not an oxidation state: in a salt it's usually smaller, and in an alloy it also counts how the atoms share the space.", "Our own script averages the atoms' charges, and gives any maximum of the density on a bond between two like atoms of a non-metal or metalloid to those atoms.", "Electrons between the atoms, as in an electride, count as an atom's unless the density has a maximum there."], "structure": {"cell": {"a": 9.012, "c": 13.147}, "sites": [["La", "3a", 0, 0, 0], ["La", "3a", 0, 0, 0.3264], ["Rh", "3a", 0, 0, 0.5589], ["Zn", "3a", 0, 0, 0.7581], ["Zn", "9b", 0.1639, 0.8361, 0.4914], ["Zn", "9b", 0.1667, 0.8333, 0.1484], ["Zn", "9b", 0.1694, 0.8306, 0.8388], ["Zn", "18c", 0, 0.2827, 0.6574]], "relaxed_in": "r²SCAN", "starting_structure": "a calculated one from the Alexandria database"}, "values": {"mean_charges_e": {"La": 1.41, "Rh": -0.79, "Zn": -0.13}, "charges_of_unlike_sites_e": {"Zn1": 0.03, "Zn2": -0.07, "Zn3": -0.13, "Zn4": -0.22, "Zn5": -0.13}, "mean_basin_volumes_Å3": {"La": 22.2, "Rh": 18.7, "Zn": 15.3}}, "ground_state": {"method": "r²SCAN", "program": "our DFT code", "energy_above_hull_meV_per_atom": 9, "magnetic_order": "none"}, "run_times": {"this_property": ["Our DFT code, r²SCAN single point with Bader charges (19 atoms, 400 k-points): 33 s on 16 vCPUs (AMD EPYC)."]}}